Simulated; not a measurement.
{"formula": "CrFe4", "space_group": "Fmmm", "property": "Bader charges", "method": {"name": "r²SCAN, with Bader's analysis of the density", "program": "our DFT code", "known_error": "In our tests on over 100 crystals, our DFT code's and VASP's mean charges of an element differed by 0.01 e in the median, and by about 0.3 e at most, in perchlorates, where our DFT code's match a calculation with all the electrons."}, "notes": ["Sites are numbered by element in the order of the structure's list, and are given only where an element's atoms differ by 0.05 e or more.", "A Bader charge is not an oxidation state: in a salt it's usually smaller, and in an alloy it also counts how the atoms share the space.", "Our own script averages the atoms' charges, and gives any maximum of the density on a bond between two like atoms of a non-metal or metalloid to those atoms.", "Electrons between the atoms, as in an electride, count as an atom's unless the density has a maximum there.", "The remaining notes are on the crystal's structure and ground state.", "r²SCAN puts the magnetic metals Cr, Fe and Co too low in energy beside many of their compounds, so one that has been made can seem unstable, most of all where that element is among its competing phases.", "r²SCAN can give a metal moments that are too large, or that the real one lacks, and can choose the wrong order."], "values": {"mean_charges_e": {"Cr": 0.23, "Fe": -0.06}, "charges_of_unlike_sites_e": {"Fe1": 0.01, "Fe2": -0.12}, "mean_basin_volumes_Å3": {"Cr": 11.2, "Fe": 11.6}}, "structure": {"cell": {"a": 2.864, "b": 3.996, "c": 20.173}, "sites": [["Cr", "4a", 0, 0, 0], ["Fe", "8i", 0, 0, 0.1999], ["Fe", "8i", 0, 0, 0.4004]], "relaxed_in": "r²SCAN", "starting_structure": "a calculated one from the Materials Project"}, "ground_state": {"method": "r²SCAN", "program": "our DFT code", "energy_above_hull_meV_per_atom": 99, "magnetic_order": "ferrimagnetic"}, "run_times": {"this_property": ["Our DFT code, r²SCAN single point with Bader charges (5 atoms, 1,600 k-points, spin-polarised): 87 s on 4 vCPUs (AMD EPYC)."]}}